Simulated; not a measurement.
{"formula": "CsMg4SbP2", "space_group": "P4/mmm", "property": "band gap", "method": {"name": "HSE06, without phonons or spin–orbit coupling, but for the values that name the coupling", "program": "dft", "known_error": "In our tests on 150 semiconductors to which it gave 1 to 4 eV, HSE06 missed the measured gap by 0.3 eV on average, and was up to about 1 eV too narrow in ionic ones."}, "notes": ["The change that spin–orbit coupling makes to the gap is from HSE06 made self-consistent with it.", "In our tests on 16 gaps under 4 eV, HSE06 with the coupling was 0.2 eV narrower than measured on average, and it can be 1 eV narrower in an ionic crystal."], "structure": {"cell": {"a": 4.48, "c": 10.864}, "sites": [["Cs", "1a", 0, 0, 0], ["Mg", "4i", 0, 0.5, 0.3292], ["Sb", "1b", 0, 0, 0.5], ["P", "2h", 0.5, 0.5, 0.217]], "relaxed_in": "r²SCAN+rVV10", "starting_structure": "a calculated one from the Open Quantum Materials Database"}, "values": {"band_gap_eV": 1.62, "gap_type": "indirect", "valence_top_at": "Γ", "conduction_bottom_at": "M", "least_direct_gap_eV": 1.67, "least_direct_gap_at": "Γ", "band_gap_with_spin_orbit_eV": 1.49, "least_direct_gap_with_spin_orbit_eV": 1.54}, "ground_state": {"method": "r²SCAN+rVV10", "program": "dft", "energy_above_hull_meV_per_atom": 77, "band_gap_eV": 1.32, "band_gap_with_spin_orbit_eV": 1.25, "magnetic_order": "none"}, "run_times": {"this_property": ["HSE06 single point with band energies (8 atoms, 72 k-points, bands at 4 k-points): 17 s on 16 vCPUs (Intel Xeon).", "HSE06 single point (8 atoms, 16 k-points): 6 s on 16 vCPUs (Intel Xeon).", "HSE06+SOC single point (8 atoms, 16 k-points): 30 s on 16 vCPUs (Intel Xeon).", "Together these used 14 vCPU-minutes."]}}